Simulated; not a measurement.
{"material": "Mg₂Cu on c-BN(001)", "family": "contacts to nitride semiconductors", "design": {"semiconductor": "c-BN", "face": "(001)", "contact": "Mg2Cu"}, "name": "Mg₂Cu on c-BN(001)", "semiconductor": "c-BN", "semiconductor_face": "(001)", "contact": "Mg2Cu", "contact_structure": "relaxed from COD 1525235", "contact_space_group": "Fddd", "spin": "none, so any magnetic order is left out", "terminating_element": null, "segregated_element": null, "method": "Periodic cells of alternating semiconductor and contact, each with two interfaces and its own orientation of the contact, which takes the strain. The learned potential PET-MAD chose each cell's endings and arrangement. Our DFT code then relaxed all but the semiconductor's middle in r²SCAN (PAW, 480 eV). A barrier joins r²SCAN's Fermi level to the bulk's HSE06 band edges through the electrostatic potential in that middle, with spin–orbit coupling in the valence edge. It and the interface energy are means of the cell's two interfaces. The interface energy is against the bulk semiconductor and the strained contact, whose strain energy is the learned potential's, at the chemical potentials given, which are in the middle of any range that is left free, and against the pure element for any added atoms. That with no reservoir has each cell at the potentials that favour it least, of those that the two crystals allow. A relaxation has settled once its forces are under 0.12 eV/Å and the next step promises under 0.03 eV, or once they are under 0.35 eV/Å and two steps have gained under 0.03 eV.", "check_against_measurements": {"summary": "This method failed its comparison with measurements on such contacts. Against published electron barriers of 13 contacts on GaN and AlN, it was 1.16 eV off (root mean square), though studies of n-type and p-type layers differ by more than that among themselves. Within one study, the difference between two contacts was 1.00 eV off, which is worse than the 0.42 eV of predicting none. AlGaN₂, BN, most compounds and interface energies are unchecked. That comparison came before the search was made to favour stoichiometric faces, and a rerun of most of its cases was still worse than predicting none. The calculated gaps of GaN and AlN are 3.15 and 5.61 eV, against a measured 3.43 (Liu et al., MRS Proceedings) and 6.02 (Physical Review B 82, 075208, 2010). So these values are this method's, and aren't known to be a real contact's.", "properties": {}}, "notes": ["with one cell, the barrier is that of the arrangement found, and another search could give a different one", "every interface is clean and at 0 K; the search lets the outer 3 to 4 Å of each crystal mix, which for a reactive metal can take up most or all of the contact, as that may be only 11 Å thick", "the search is short and can miss the lowest arrangement, and the barriers have no image lowering or band bending", "the k-mesh is shifted to leave out the zone's centre, so states at a band's very edge aren't sampled; a negative barrier means that the Fermi level lies in the band, and its size is rough", "VASP supplied the band edges' small steps from the k-mesh to the true extrema, and the spin–orbit shift", "in choosing the cells, any more or less N than a stoichiometric face has was priced at whichever end of the semiconductor's range of chemical potentials favours it least"], "electron_barrier_eV": 2.5, "hole_barrier_eV": 3.28, "hse06_band_gap_eV": 5.78, "interface_energy_J_per_m2": 3.83, "interface_energy_with_no_reservoir_J_per_m2": 4.27, "values_are": "means over the cells", "cells_without_a_result": 0, "barrier_standard_error_eV": 0.27, "barrier_standard_error_is": "from the 0.27 eV by which such a contact's cells usually scatter", "chemical_potentials_against_the_elements_eV": {"B": -1.32, "N": -1.32, "Mg": -0.07, "Cu": -0.15}, "cells": [{"contact_face": "(011)", "contact_strains_percent": [0.8, -2.2], "area_angstrom2": 52.2, "formula": "B73Cu13Mg29N75", "electron_barrier_eV": 2.5, "hole_barrier_eV": 3.28, "interface_energy_J_per_m2": 3.83, "rough_electron_barriers_at_the_semiconductors_upper_and_lower_faces_from_the_field_in_its_middle_eV": [2.35, 2.66], "k_mesh": [6, 4, 1], "largest_force_eV_per_angstrom": 0.324, "relaxation_settled": true, "thickest_mixed_layer_angstrom": 0.0, "contact_atoms": 42, "contact_atoms_over_3.6_angstrom_from_the_semiconductors": 29, "structure_from_the_learned_potential": {"lattice_angstrom": [[5.11, 0.0, 0.0], [0.0, 10.22, 0.0], [0.618, -4.087, 31.616]], "species": ["Mg", "Mg", "Cu", "Cu", "Mg", "Mg", "Mg", "Cu", "Mg", "Mg", "Mg", "Mg", "N", "N", "N", "N", "N", "N", "B", "B", "B", "B", "B", "B", "B", "B", "N", "N", "N", "N", "N", "N", "N", "N", "B", "B", "B", "B", "B", "B", "B", "B", "N", "N", "N", "N", "N", "N", "N", "N", "B", "B", "B", "B", "B", "B", "B", "B", "N", "N", "N", "N", "N", "N", "N", "N", "B", "B", "B", "B", "B", "B", "B", "B", "N", "N", "N", "N", "N", "N", "N", "N", "B", "B", "B", "B", "B", "B", "B", "B", "N", "N", "N", "N", "N", "N", "N", "N", "B", "B", "B", "B", "B", "B", "B", "B", "N", "N", "N", "N", "N", "N", "N", "N", "B", "B", "B", "B", "B", "B", "B", "B", "N", "N", "N", "N", "N", "N", "N", "N", "B", "B", "B", "B", "B", "B", "B", "B", "N", "N", "N", "N", "N", "N", "N", "N", "B", "B", "B", "B", "B", "B", "B", "B", "N", "N", "N", "N", "N", "B", "Mg", "Mg", "Mg", "Cu", "Cu", "Mg", "Cu", "Mg", "Mg", "Cu", "Mg", "Mg", "Mg", "Mg", "Cu", "Cu", "Mg", "Mg", "Mg", "Mg", "Cu", "Cu", "Mg", "Mg", "Mg", "Mg", "Cu", "Cu", "Mg", "Mg"], "cartesian_positions_angstrom": [[4.977, 4.996, -12.094], [3.712, 10.082, -12.069], [5.042, 2.298, -11.667], [3.634, 7.383, -11.629], [1.104, 8.111, -11.561], [2.5, 2.938, -11.55], [2.522, 5.536, -9.836], [3.825, 1.25, -9.814], [1.209, 1.097, -9.62], [2.924, 8.924, -9.326], [0.055, 3.732, -9.321], [4.984, 6.603, -9.278], [3.84, 5.021, -8.24], [1.239, 5.28, -8.234], [3.855, 0.153, -8.198], [1.345, 9.97, -8.179], [1.227, 2.538, -8.086], [3.833, 7.679, -8.014], [0.039, 10.153, -7.432], [2.546, 5.111, -7.407], [2.575, 0.018, -7.35], [5.096, 5.133, -7.349], [2.269, 2.562, -7.095], [0.242, 2.526, -7.037], [2.817, 7.661, -7.005], [4.842, 7.692, -6.999], [2.548, 3.838, -6.367], [2.559, 1.294, -6.346], [2.537, 6.378, -6.327], [5.088, 3.83, -6.341], [5.105, 6.393, -6.311], [0.001, 1.265, -6.327], [0.017, 8.949, -6.304], [2.573, 8.949, -6.294], [3.818, 3.833, -5.432], [1.275, 6.391, -5.415], [3.838, 1.278, -5.43], [1.289, 8.951, -5.41], [1.272, 3.849, -5.4], [1.279, 1.265, -5.397], [3.822, 6.367, -5.378], [3.841, 8.962, -5.368], [3.83, 2.559, -4.527], [3.822, 5.1, -4.514], [1.275, 5.116, -4.519], [1.271, 7.667, -4.513], [1.287, 2.559, -4.511], [1.279, 10.223, -4.507], [3.827, 0.011, -4.507], [3.83, 7.659, -4.495], [2.546, 7.664, -3.6], [2.553, 0.004, -3.598], [2.562, 2.557, -3.607], [2.551, 5.107, -3.603], [5.11, 7.665, -3.598], [5.107, 0.004, -3.602], [5.113, 2.557, -3.613], [5.107, 5.106, -3.607], [2.555, 8.942, -2.71], [2.555, 1.278, -2.71], [2.555, 3.832, -2.71], [2.555, 6.387, -2.71], [5.11, 8.942, -2.71], [5.11, 1.278, -2.71], [5.11, 3.832, -2.71], [5.11, 6.387, -2.71], [3.832, 6.387, -1.807], [3.832, 8.942, -1.807], [3.832, 1.278, -1.807], [3.832, 3.832, -1.807], [1.278, 6.387, -1.807], [1.278, 8.942, -1.807], [1.278, 1.278, -1.807], [1.278, 3.832, -1.807], [3.832, 7.665, -0.903], [3.832, 10.22, -0.903], [3.832, 2.555, -0.903], [3.832, 5.11, -0.903], [1.278, 7.665, -0.903], [1.278, 10.22, -0.903], [1.278, 2.555, -0.903], [1.278, 5.11, -0.903], [0.0, 5.11, 0.0], [0.0, 7.665, 0.0], [0.0, 0.0, 0.0], [0.0, 2.555, 0.0], [2.555, 5.11, 0.0], [2.555, 7.665, 0.0], [2.555, 0.0, 0.0], [2.555, 2.555, 0.0], [0.0, 6.387, 0.903], [0.0, 8.942, 0.903], [0.0, 1.278, 0.903], [0.0, 3.832, 0.903], [2.555, 6.387, 0.903], [2.555, 8.942, 0.903], [2.555, 1.278, 0.903], [2.555, 3.832, 0.903], [1.278, 3.832, 1.807], [1.278, 6.387, 1.807], [1.278, 8.942, 1.807], [1.278, 1.278, 1.807], [3.832, 3.832, 1.807], [3.832, 6.387, 1.807], [3.832, 8.942, 1.807], [3.832, 1.278, 1.807], [1.278, 5.11, 2.71], [1.278, 7.665, 2.71], [1.278, 10.22, 2.71], [1.278, 2.555, 2.71], [3.832, 5.11, 2.71], [3.832, 7.665, 2.71], [3.832, 10.22, 2.71], [3.832, 2.555, 2.71], [2.558, 2.563, 3.601], [2.552, 5.109, 3.596], [2.554, 7.674, 3.6], [2.556, 0.001, 3.604], [0.002, 2.557, 3.602], [0.006, 5.109, 3.594], [-0.003, 7.673, 3.605], [0.001, -0.005, 3.61], [5.112, 3.834, 4.495], [5.11, 6.394, 4.503], [2.568, 3.833, 4.499], [2.551, 6.389, 4.499], [2.559, 8.952, 4.518], [0.003, 1.266, 4.529], [5.104, 8.946, 4.534], [2.568, 1.279, 4.528], [1.281, 3.846, 5.364], [1.277, 6.386, 5.374], [1.279, 1.28, 5.389], [3.826, 6.387, 5.37], [3.846, 3.842, 5.394], [1.282, 8.929, 5.411], [3.855, 1.284, 5.427], [3.82, 8.953, 5.439], [1.301, 2.601, 6.26], [1.263, 5.092, 6.302], [3.828, 5.096, 6.299], [1.28, 7.661, 6.317], [3.819, 7.677, 6.33], [1.286, 10.17, 6.335], [3.874, 2.567, 6.362], [3.829, 0.009, 6.427], [5.098, 5.376, 7.04], [2.513, 0.293, 7.075], [2.547, 7.362, 7.065], [0.084, 2.41, 7.112], [2.538, 2.646, 7.253], [2.515, 5.101, 7.317], [5.079, 7.629, 7.311], [0.047, 10.146, 7.419], [5.051, 6.294, 8.08], [2.502, 6.429, 8.107], [2.275, 1.286, 8.113], [2.581, 3.849, 8.177], [0.042, 8.837, 8.226], [0.603, 1.436, 8.327], [3.734, 2.312, 9.336], [1.109, 7.195, 9.401], [3.675, 5.471, 9.454], [1.097, 3.335, 9.504], [3.74, 8.542, 9.675], [1.305, 10.058, 9.763], [0.33, 2.183, 11.479], [0.645, 4.945, 11.564], [4.024, 10.161, 11.598], [4.519, 7.285, 11.679], [1.938, 7.987, 12.071], [2.939, 2.935, 12.115], [3.14, 5.648, 13.433], [1.614, 0.556, 13.388], [4.204, 1.255, 13.811], [0.577, 6.339, 13.813], [0.451, 3.568, 14.092], [4.358, 8.694, 14.097], [3.006, 2.934, 15.494], [1.8, 8.032, 15.486], [1.775, 5.3, 15.792], [3.014, 0.197, 15.776], [0.463, 0.904, 16.123], [4.337, 6.006, 16.137], [0.434, 3.617, 17.489], [4.36, 8.739, 17.45], [1.779, 9.459, 17.812], [3.008, 4.358, 17.801], [3.042, 1.625, 18.157], [1.766, 6.746, 18.152]]}, "structure_relaxed_in_r2scan": {"lattice_angstrom": [[5.11, 0.0, 0.0], [0.0, 10.22, 0.0], [0.681, -4.063, 31.833]], "species": ["Mg", "Mg", "Cu", "Cu", "Mg", "Mg", "Mg", "Cu", "Mg", "Mg", "Mg", "Mg", "N", "N", "N", "N", "N", "N", "B", "B", "B", "B", "B", "B", "B", "B", "N", "N", "N", "N", "N", "N", "N", "N", "B", "B", "B", "B", "B", "B", "B", "B", "N", "N", "N", "N", "N", "N", "N", "N", "B", "B", "B", "B", "B", "B", "B", "B", "N", "N", "N", "N", "N", "N", "N", "N", "B", "B", "B", "B", "B", "B", "B", "B", "N", "N", "N", "N", "N", "N", "N", "N", "B", "B", "B", "B", "B", "B", "B", "B", "N", "N", "N", "N", "N", "N", "N", "N", "B", "B", "B", "B", "B", "B", "B", "B", "N", "N", "N", "N", "N", "N", "N", "N", "B", "B", "B", "B", "B", "B", "B", "B", "N", "N", "N", "N", "N", "N", "N", "N", "B", "B", "B", "B", "B", "B", "B", "B", "N", "N", "N", "N", "N", "N", "N", "N", "B", "B", "B", "B", "B", "B", "B", "B", "N", "N", "N", "N", "N", "B", "Mg", "Mg", "Mg", "Cu", "Cu", "Mg", "Cu", "Mg", "Mg", "Cu", "Mg", "Mg", "Mg", "Mg", "Cu", "Cu", "Mg", "Mg", "Mg", "Mg", "Cu", "Cu", "Mg", "Mg", "Mg", "Mg", "Cu", "Cu", "Mg", "Mg"], "cartesian_positions_angstrom": [[4.952, 4.954, -12.173], [3.66, 10.042, -12.138], [4.996, 2.263, -11.722], [3.604, 7.335, -11.651], [1.094, 8.054, -11.628], [2.435, 2.903, -11.636], [2.511, 5.454, -9.887], [3.812, 1.22, -9.859], [1.206, 1.093, -9.641], [2.935, 8.921, -9.368], [0.067, 3.714, -9.363], [4.967, 6.581, -9.34], [3.842, 4.989, -8.239], [1.239, 5.287, -8.23], [3.856, 0.156, -8.2], [1.342, 9.972, -8.18], [1.223, 2.533, -8.08], [3.845, 7.675, -8.025], [0.039, 10.163, -7.438], [2.548, 5.106, -7.416], [2.576, 0.015, -7.363], [5.095, 5.122, -7.36], [2.271, 2.557, -7.109], [0.246, 2.524, -7.04], [2.825, 7.654, -7.029], [4.85, 7.687, -7.016], [2.541, 3.835, -6.363], [2.553, 1.288, -6.343], [2.545, 6.376, -6.33], [5.094, 3.829, -6.33], [5.11, 6.388, -6.313], [-0.002, 1.27, -6.317], [0.012, 8.94, -6.31], [2.58, 8.934, -6.296], [3.818, 3.83, -5.449], [1.278, 6.391, -5.427], [3.831, 1.281, -5.443], [1.29, 8.94, -5.428], [1.272, 3.845, -5.414], [1.276, 1.248, -5.412], [3.827, 6.366, -5.396], [3.842, 8.965, -5.386], [3.829, 2.56, -4.524], [3.828, 5.102, -4.518], [1.277, 5.111, -4.523], [1.279, 7.663, -4.511], [1.279, 2.55, -4.517], [1.281, 10.21, -4.511], [3.832, 0.01, -4.509], [3.836, 7.661, -4.495], [2.553, 7.665, -3.61], [2.554, 0.002, -3.611], [2.554, 2.556, -3.618], [2.552, 5.108, -3.614], [5.115, 7.664, -3.609], [5.111, 0.003, -3.612], [5.11, 2.556, -3.62], [5.111, 5.107, -3.614], [2.555, 8.942, -2.71], [2.555, 1.278, -2.71], [2.555, 3.832, -2.71], [2.555, 6.387, -2.71], [5.11, 8.942, -2.71], [5.11, 1.278, -2.71], [5.11, 3.832, -2.71], [5.11, 6.387, -2.71], [3.832, 6.387, -1.807], [3.832, 8.942, -1.807], [3.832, 1.278, -1.807], [3.832, 3.832, -1.807], [1.278, 6.387, -1.807], [1.278, 8.942, -1.807], [1.278, 1.278, -1.807], [1.278, 3.832, -1.807], [3.832, 7.665, -0.903], [3.832, 10.22, -0.903], [3.832, 2.555, -0.903], [3.832, 5.11, -0.903], [1.278, 7.665, -0.903], [1.278, 10.22, -0.903], [1.278, 2.555, -0.903], [1.278, 5.11, -0.903], [0.0, 5.11, 0.0], [0.0, 7.665, 0.0], [0.0, 0.0, 0.0], [0.0, 2.555, 0.0], [2.555, 5.11, 0.0], [2.555, 7.665, 0.0], [2.555, 0.0, 0.0], [2.555, 2.555, 0.0], [0.0, 6.387, 0.903], [0.0, 8.942, 0.903], [0.0, 1.278, 0.903], [0.0, 3.832, 0.903], [2.555, 6.387, 0.903], [2.555, 8.942, 0.903], [2.555, 1.278, 0.903], [2.555, 3.832, 0.903], [1.278, 3.832, 1.807], [1.278, 6.387, 1.807], [1.278, 8.942, 1.807], [1.278, 1.278, 1.807], [3.832, 3.832, 1.807], [3.832, 6.387, 1.807], [3.832, 8.942, 1.807], [3.832, 1.278, 1.807], [1.278, 5.11, 2.71], [1.278, 7.665, 2.71], [1.278, 10.22, 2.71], [1.278, 2.555, 2.71], [3.832, 5.11, 2.71], [3.832, 7.665, 2.71], [3.832, 10.22, 2.71], [3.832, 2.555, 2.71], [2.56, 2.569, 3.611], [2.558, 5.111, 3.605], [2.557, 7.665, 3.611], [2.559, -0.01, 3.614], [-0.002, 2.553, 3.606], [-0.003, 5.112, 3.603], [-0.006, 7.678, 3.613], [-0.002, -0.011, 3.618], [5.105, 3.832, 4.49], [5.104, 6.398, 4.504], [2.561, 3.84, 4.508], [2.549, 6.383, 4.511], [2.553, 8.942, 4.52], [0.004, 1.265, 4.523], [5.095, 8.946, 4.544], [2.572, 1.278, 4.515], [1.27, 3.845, 5.385], [1.269, 6.383, 5.4], [1.288, 1.285, 5.394], [3.823, 6.382, 5.396], [3.844, 3.839, 5.418], [1.28, 8.932, 5.435], [3.85, 1.287, 5.438], [3.806, 8.946, 5.461], [1.304, 2.6, 6.264], [1.262, 5.085, 6.302], [3.823, 5.09, 6.302], [1.269, 7.663, 6.318], [3.801, 7.668, 6.328], [1.276, 10.184, 6.341], [3.873, 2.564, 6.362], [3.824, 0.016, 6.414], [5.097, 5.358, 7.052], [2.513, 0.288, 7.091], [2.534, 7.366, 7.09], [0.087, 2.395, 7.113], [2.544, 2.646, 7.267], [2.511, 5.098, 7.339], [5.058, 7.623, 7.331], [0.03, 10.143, 7.416], [5.045, 6.286, 8.07], [2.499, 6.418, 8.107], [2.279, 1.304, 8.091], [2.592, 3.841, 8.192], [0.01, 8.847, 8.224], [0.634, 1.442, 8.325], [3.763, 2.287, 9.372], [1.097, 7.148, 9.419], [3.689, 5.508, 9.472], [1.164, 3.353, 9.605], [3.697, 8.552, 9.694], [1.201, 10.007, 9.754], [0.294, 2.249, 11.609], [0.599, 4.97, 11.618], [3.991, 10.176, 11.644], [4.507, 7.3, 11.702], [1.909, 8.02, 12.081], [2.895, 2.953, 12.137], [3.114, 5.694, 13.506], [1.621, 0.589, 13.486], [4.218, 1.288, 13.873], [0.558, 6.365, 13.897], [0.471, 3.605, 14.185], [4.32, 8.707, 14.143], [3.021, 2.946, 15.599], [1.755, 8.052, 15.589], [1.768, 5.315, 15.905], [3.043, 0.211, 15.867], [0.474, 0.931, 16.212], [4.335, 6.048, 16.242], [0.42, 3.647, 17.63], [4.406, 8.762, 17.582], [1.822, 9.489, 17.882], [2.991, 4.392, 17.899], [3.079, 1.654, 18.29], [1.77, 6.772, 18.285]]}}], "notes_on_the_results": {"notes": ["the search could add or remove atoms at the chemical potentials given, as if from a reservoir, and the interface energy includes what that gained; had the two crystals been their only source, with pure elements left over, the same cells would give 4.27 J/m², or less if those elements reacted in turn"]}, "run_times": ["structure search with the learned potential PET-MAD (190 atoms): 1,063 s on 16 vCPUs (AMD EPYC).", "r²SCAN relaxation in our DFT code (190 atoms): 438 s on 16 vCPUs (AMD EPYC).", "r²SCAN single point in our DFT code (190 atoms): 546 s on 16 vCPUs (AMD EPYC)."]}